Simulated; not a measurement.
{"formula": "FePt12Cu3", "space_group": "P4/mmm", "property": "plasma frequency and Fermi velocity", "method": {"name": "r²SCAN", "program": "The DFT code and BoltzTraP2 26.3.1", "known_error": "In our tests on 28 metals, its plasma frequencies missed the measured ones by 13% in the median and were mostly too high, most of all in the magnets Fe and FeSn, at 1.7 and 2.6 times the measured."}, "notes": ["BoltzTraP2 interpolated the bands from 3876 irreducible k-points. The sums over the Fermi surface are at 300 K, without spin–orbit coupling. The plasma frequency is Drude's, unscreened. All electrons are taken to have one mean free path λ, which isn't calculated. Correlations that make electrons heavier are left out.", "These are the figures of the magnetic order that is given, and can change much with that order.", "The remaining notes are on the crystal's structure and ground state.", "r²SCAN puts the magnetic metals Cr, Fe and Co too low in energy beside many of their compounds, so one that has been made can seem unstable, most of all where that element is among its competing phases.", "r²SCAN can give a metal moments that are too large, or that the real one lacks, and can choose the wrong order."], "caution": "The crystal's structure or ground state is in some doubt; see the notes after the results.", "structure": {"cell": {"a": 3.873, "c": 15.444}, "sites": [["Fe", "1a", 0, 0, 0], ["Pt", "1c", 0.5, 0.5, 0], ["Pt", "1d", 0.5, 0.5, 0.5], ["Pt", "2h", 0.5, 0.5, 0.2503], ["Pt", "4i", 0, 0.5, 0.1245], ["Pt", "4i", 0, 0.5, 0.3753], ["Cu", "1b", 0, 0, 0.5], ["Cu", "2g", 0, 0, 0.251]], "relaxed_in": "r²SCAN", "starting_structure": "a calculated one from the Alexandria database"}, "values": {"plasma_frequency_eV": 4.92, "rms_fermi_velocity_1e5_m_per_s": 3.89, "resistivity_times_mean_free_path_1e-16_ohm_m2": 9.3, "lowest_plasma_frequency_eV": 4.63, "highest_plasma_frequency_eV": 5.05, "resistivity_times_mean_free_path_along_best_axis_1e-16_ohm_m2": 8.68, "resistivity_times_mean_free_path_along_worst_axis_1e-16_ohm_m2": 10.9, "spin_polarisation_of_current_percent": 23}, "ground_state": {"method": "r²SCAN", "program": "dft", "energy_above_hull_meV_per_atom": 5, "magnetic_order": "ferromagnetic", "kind_of_order_is_decided_in_this_method": false}, "notes_on_the_results": {"notes": ["The plasma frequency is 5.05 eV in the ab plane and 4.63 along c, with a root mean square of 4.92.", "The resistivity times λ is 8.68 × 10⁻¹⁶ Ω m² in the ab plane and 10.9 along c, with a harmonic mean of 9.30.", "The mean plasma frequency is 3.85 eV for the majority spin and 3.06 eV for the minority spin, which add in squares. In these sums the two spins have 0.42 and 0.46 states per eV and atom, with root-mean-square velocities of 4.41 and 3.34 × 10⁵ m/s. With one relaxation time, the current's spin polarisation is 23%, in favour of the majority spin.", "The remaining notes are on the crystal's structure and ground state.", "The magnetic order is undecided, since the lowest states are too close to rank with confidence."]}, "run_times": {"this_property": ["r²SCAN single point with band energies, 36 runs (16 atoms, 1,152 k-points, spin-polarised): from 43 s (bands at 44 k-points) to 3.8 min (bands at 160 k-points) on 16 vCPUs, summing to 52 min.", "BoltzTraP2, band interpolation and Boltzmann transport, 5 runs (16 atoms): from 7 s (24 bands, 44 irreducible k-points) to 31 s (25 bands, 1,467 irreducible k-points) on 4 vCPUs (AMD EPYC), summing to 77 s.", "BoltzTraP2, band interpolation and Boltzmann transport (16 atoms, 25 bands, 3,876 irreducible k-points): 2.1 min on 32 vCPUs (AMD EPYC).", "Together these used 15 vCPU-hours."]}}